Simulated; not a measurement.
{"material": "amorphous Si₃₈Ba₂₈Pb₂₂Te₁₂ oxide", "family": "optical oxide films and glasses", "design": {"base": "Si", "second": "Pb", "second_percent": 22, "third": "Ba", "third_percent": 28, "fourth": "Te", "fourth_percent": 12}, "nominal_atomic_percent": {"Ba": 11.2, "O": 60.0, "Pb": 8.8, "Si": 15.2, "Te": 4.8}, "method": "One cell of this glass, which learned potentials quenched from the melt and DFT then relaxed. One cell's values scatter about the glass's. Springs kept the hot anions from pairing. So fast a quench leaves more disorder than a real glass has, and the composition may really crystallise or unmix. VASP then calculated the cells in r²SCAN+rVV10 at one k-point, without spin. A learned potential proposes how the ions follow a strain or a field, and directions in which it slides are pinned. That can leave one cell's modulus a fifth too high. The moduli are Voigt's averages, an upper bound. Neighbours are counted within 1.32 times the cation's usual distance to its three nearest anions, and their means are over the cations. The mean bond length averages each kind of bond's median. The formation energy is from the elements' crystals and molecules, with no correction. The electrons' responses are plain r²SCAN's. The spectrum is of independent electrons on a finer mesh, with the empty bands raised by HSE06's shift. Tauc's line is fitted where α is 30,000 to 200,000 per cm, and no gap is given where it ends well below the cells' lowest transitions. The index is at 633 nm, from ε∞ in a finite field, with that spectrum's dispersion.", "check_against_measurements": {"summary": "Against measurements on dense films and bulk glasses of oxides and oxynitrides, this method's mean error, and its root-mean-square error in a change, were: density 1% low and 5% (45 cases); Young's modulus 18% low and 21% (29 cases); index 1% high and 3% (34 cases); dielectric constant κ 3% low and 37% (76 cases); Tauc gap 13% low and 23% (31 cases, and 1 with no value). Over amorphous materials of all sorts, they were 1% high and 2% for 50 bond lengths, and 1% high and 13% for 53 coordination numbers. No formation energy or thermal conductivity was compared.", "properties": {"density": {"bar": "met", "least_change_taken_as_resolved": "12%"}, "Young's modulus": {"bar": "missed, with an error in a change of 21% (23% among films), against a bar of 11% and 64% for predicting no change", "least_change_taken_as_resolved": "26%"}, "refractive index": {"bar": "missed, with an error in a change of 4.1% among films, against a bar of 3.5% and 19% for predicting no change", "least_change_taken_as_resolved": "7%"}, "dielectric constant κ": {"bar": "missed, with an error in a change of 37% (45% among films), against a bar of 15% and 90% for predicting no change", "least_change_taken_as_resolved": "57%"}, "Tauc gap": {"bar": "missed, with an error in a change of 23%, against a bar of 9% and 39% for predicting no change", "least_change_taken_as_resolved": "26%"}, "mean bond length": {"bar": "missed, with an error in a change of 2.7% among films, against a bar of 2% and 22% for predicting no change", "least_change_taken_as_resolved": "4%"}, "mean coordination number": {"bar": "missed, with an error in a change of 13% (15% among films), against a bar of 10% and 69% for predicting no change", "least_change_taken_as_resolved": "17%"}}}, "atoms_in_the_cell": {"Ba": 11, "O": 60, "Pb": 9, "Si": 15, "Te": 5}, "density_g_per_cm3": 5.187, "youngs_modulus_gpa": 38.035, "mean_coordination": 5.15, "mean_bond_length_angstrom": 2.297, "formation_energy_ev_per_atom": -2.508, "static_dielectric_constant": 11.424, "refractive_index": 1.863, "tauc_gap_ev": 3.484, "bulk_modulus_gpa": 34.57, "shear_modulus_gpa": 14.444, "electronic_dielectric_constant": 3.335, "hse06_gap_between_levels_at_gamma_ev": 4.18, "failures": [], "structure_from_the_learned_potential": {"cubic_cell_side_angstrom": 12.034, "positions_angstrom": {"Ba": [[1.507, 9.319, 9.333], [3.969, 2.938, 9.55], [1.917, 0.738, 6.718], [7.378, 2.156, 0.408], [8.467, 6.484, 11.317], [3.4, 1.23, 1.548], [6.647, 0.873, 7.629], [10.457, 3.779, 8.607], [9.986, 1.741, 4.516], [5.104, 4.952, 2.491], [4.081, 8.295, 0.584]], "O": [[11.535, 8.015, 7.641], [4.959, 3.801, 11.982], [7.483, 11.648, 1.007], [6.378, 4.944, 10.015], [5.688, 8.113, 4.725], [6.401, 9.647, 11.85], [11.766, 7.985, 1.772], [5.556, 8.01, 10.167], [4.313, 0.829, 5.475], [8.013, 8.97, 9.825], [11.982, 10.125, 0.148], [3.924, 7.293, 2.935], [2.895, 3.057, 5.533], [2.28, 1.914, 11.418], [0.25, 6.031, 5.185], [5.117, 2.85, 6.99], [7.494, 3.229, 2.852], [11.753, 3.135, 10.903], [8.284, 7.485, 4.946], [7.485, 9.538, 3.413], [1.863, 9.449, 1.857], [1.371, 11.811, 2.884], [11.938, 5.968, 9.353], [11.549, 3.616, 6.259], [10.942, 8.302, 10.17], [1.061, 9.469, 4.464], [9.344, 0.725, 7.786], [4.076, 5.923, 10.481], [2.66, 3.699, 2.208], [3.198, 10.352, 4.161], [10.45, 4.325, 3.978], [7.176, 6.8, 2.868], [5.289, 0.028, 11.518], [6.585, 2.273, 9.871], [5.993, 6.214, 0.314], [4.286, 5.791, 5.066], [3.161, 8.045, 5.496], [0.163, 2.428, 2.669], [2.253, 10.15, 6.838], [1.523, 7.939, 11.765], [5.785, 1.225, 2.675], [10.733, 5.965, 0.398], [8.614, 3.839, 10.648], [9.814, 5.771, 5.851], [1.319, 2.259, 8.775], [7.382, 1.361, 4.863], [0.439, 5.448, 2.193], [9.463, 6.593, 8.742], [3.502, 10.313, 10.587], [4.337, 5.208, 7.94], [4.96, 10.738, 1.745], [10.077, 11.924, 2.694], [5.919, 10.602, 9.426], [11.526, 11.135, 8.839], [11.493, 0.075, 6.087], [6.227, 6.958, 7.858], [7.799, 3.771, 8.064], [4.154, 0.447, 9.022], [9.99, 6.693, 2.938], [5.371, 3.089, 4.42]], "Pb": [[11.182, 8.0, 5.419], [0.74, 5.384, 11.361], [6.308, 4.808, 6.593], [10.212, 10.265, 10.677], [9.012, 10.184, 1.884], [2.474, 5.135, 6.358], [8.188, 8.057, 7.631], [5.614, 11.278, 3.976], [11.761, 0.447, 1.46]], "Si": [[0.724, 8.845, 0.781], [4.252, 7.309, 4.486], [6.508, 9.319, 10.247], [7.109, 8.051, 3.904], [6.609, 2.192, 3.714], [5.361, 5.2, 11.301], [11.153, 4.871, 5.378], [2.457, 9.497, 5.429], [7.378, 3.652, 9.621], [1.806, 10.318, 3.218], [6.037, 11.066, 0.6], [4.568, 11.397, 10.107], [10.973, 7.214, 8.944], [11.218, 6.448, 1.845], [4.398, 2.429, 5.588]], "Te": [[10.379, 11.286, 7.317], [1.133, 3.924, 3.229], [4.55, 6.934, 8.792], [8.756, 5.699, 4.079], [0.719, 1.623, 10.438]]}}, "structure_relaxed_by_dft": {"cubic_cell_side_angstrom": 11.998, "positions_angstrom": {"Ba": [[1.473, 9.293, 9.342], [3.935, 2.967, 9.517], [1.988, 0.707, 6.783], [7.337, 2.181, 0.38], [8.428, 6.501, 11.245], [3.373, 1.206, 1.531], [6.633, 0.885, 7.57], [10.422, 3.818, 8.536], [10.02, 1.693, 4.546], [5.058, 4.907, 2.473], [4.093, 8.261, 0.593]], "O": [[11.456, 8.071, 7.572], [4.931, 3.799, 11.927], [7.474, 11.624, 1.045], [6.33, 4.943, 9.943], [5.659, 8.026, 4.763], [6.395, 9.643, 11.81], [11.727, 7.946, 1.803], [5.607, 7.977, 10.121], [4.355, 0.81, 5.478], [8.027, 9.022, 9.774], [11.97, 10.086, 0.182], [3.894, 7.264, 2.948], [2.864, 3.0, 5.468], [2.242, 1.924, 11.38], [0.279, 6.034, 5.141], [5.057, 2.877, 6.977], [7.485, 3.259, 2.823], [11.702, 3.169, 10.843], [8.256, 7.411, 4.959], [7.448, 9.459, 3.427], [1.874, 9.38, 1.903], [1.375, 11.754, 2.9], [11.911, 6.004, 9.255], [11.606, 3.617, 6.236], [10.901, 8.303, 10.125], [1.064, 9.425, 4.512], [9.351, 0.749, 7.699], [4.057, 5.954, 10.448], [2.633, 3.669, 2.167], [3.205, 10.298, 4.204], [10.447, 4.282, 3.968], [7.135, 6.71, 2.896], [5.279, 0.049, 11.485], [6.552, 2.278, 9.806], [5.99, 6.199, 0.31], [4.221, 5.711, 5.052], [3.141, 7.979, 5.533], [0.155, 2.4, 2.627], [2.277, 10.095, 6.887], [1.523, 7.895, 11.753], [5.768, 1.25, 2.654], [10.69, 5.971, 0.352], [8.579, 3.865, 10.582], [9.817, 5.734, 5.84], [1.297, 2.292, 8.745], [7.404, 1.366, 4.825], [0.419, 5.388, 2.132], [9.41, 6.612, 8.678], [3.491, 10.276, 10.589], [4.305, 5.251, 7.925], [4.941, 10.708, 1.749], [10.086, 11.749, 2.773], [5.882, 10.589, 9.384], [11.467, 11.124, 8.844], [11.537, 0.044, 6.106], [6.184, 6.986, 7.801], [7.774, 3.775, 7.995], [4.082, 0.454, 8.998], [9.932, 6.609, 2.917], [5.379, 3.086, 4.416]], "Pb": [[11.138, 7.991, 5.334], [0.74, 5.397, 11.295], [6.251, 4.839, 6.542], [10.153, 10.255, 10.672], [8.975, 10.082, 1.89], [2.402, 5.057, 6.364], [8.14, 8.084, 7.56], [5.628, 11.254, 3.973], [11.707, 0.372, 1.469]], "Si": [[0.734, 8.8, 0.819], [4.212, 7.242, 4.504], [6.509, 9.322, 10.205], [7.069, 7.973, 3.922], [6.618, 2.206, 3.687], [5.338, 5.203, 11.251], [11.158, 4.857, 5.353], [2.466, 9.443, 5.471], [7.347, 3.661, 9.552], [1.817, 10.264, 3.256], [6.028, 11.052, 0.612], [4.537, 11.376, 10.083], [10.921, 7.239, 8.873], [11.165, 6.409, 1.82], [4.384, 2.419, 5.561]], "Te": [[10.372, 11.248, 7.297], [1.115, 3.892, 3.185], [4.533, 6.957, 8.76], [8.726, 5.632, 4.086], [0.689, 1.649, 10.397]]}}, "run_times": ["melt and quench on the learned potential PET-MAD-S 1.6 (with VASP's single points, to correct its pressure), 5 runs (97 to 100 atoms): 6,519 to 19,720 s each on 4 vCPUs (Intel Xeon).", "r²SCAN+rVV10 relaxation in VASP, 6 runs (97 to 100 atoms): 427 to 1,827 s each on 16 vCPUs (AMD EPYC, Intel Xeon).", "r²SCAN response to a field in VASP, 4 runs (97 to 100 atoms): 1,502 to 2,078 s each on 16 vCPUs (AMD EPYC).", "r²SCAN+rVV10 force constants in VASP, 3 runs (97 to 100 atoms): 610 to 1,452 s each on 16 vCPUs (AMD EPYC, Intel Xeon).", "r²SCAN+rVV10 elastic constants in VASP, 6 runs (97 to 100 atoms): 884 to 1,965 s each on 16 vCPUs (AMD EPYC).", "HSE06 levels in VASP, 4 runs (97 to 100 atoms): 234 to 389 s each on 16 vCPUs (AMD EPYC).", "r²SCAN optical spectrum in VASP, 4 runs (97 to 100 atoms): 706 to 802 s each on 16 vCPUs (AMD EPYC, Intel Xeon).", "r²SCAN response to a field in VASP (again, by damped steps, as the Born charges had missed their sum rule), with no result: 4,064 s on 16 vCPUs (AMD EPYC).", "r²SCAN response to a field in VASP (again, by damped steps, as the Born charges had missed their sum rule) (98 atoms): 1,766 s on 16 vCPUs (AMD EPYC).", "melt and quench on the learned potential PET-MAD-S 1.6 (100 atoms): 4,331 s on 4 vCPUs (Intel Xeon)."]}